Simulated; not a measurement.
{"formula": "ErCuSn", "space_group": "P6_3/mmc", "property": "Bader charges", "method": {"name": "r²SCAN, with Bader's analysis of the density", "program": "our DFT code", "known_error": "In our tests on ten compounds of lanthanides with 4f in the core, our DFT code's charge on the lanthanide was 0.03 to 0.08 e higher than VASP's, and no other element's differed by more."}, "notes": ["A Bader charge is not an oxidation state: in a salt it's usually smaller, and in an alloy it also counts how the atoms share the space.", "Our own script averages the atoms' charges, and gives any maximum of the density on a bond between two like atoms of a non-metal or metalloid to those atoms.", "Electrons between the atoms, as in an electride, count as an atom's unless the density has a maximum there.", "The values leave out spin–orbit coupling.", "The remaining notes are on the crystal's structure and ground state.", "A real form can lie above another if it is made at high pressure or temperature. DFT can also misrank two forms, as r²SCAN puts rutile above anatase, and hcp Co above bcc.", "Er is calculated as trivalent, with its 4f electrons held in the core, so their moment and levels are left out. Its PAW file is pslibrary's, regenerated with an added f projector that was set by agreement with VASP.", "The ground state's values with spin–orbit coupling are our DFT code's without it, plus the changes that VASP finds in r²SCAN, since our DFT code can't add it with our PAW files that hold 4f electrons in the core."], "structure": {"cell": {"a": 4.456, "c": 7.363}, "sites": [["Er", "2a", 0, 0, 0], ["Cu", "2c", "1/3", "2/3", 0.25], ["Sn", "2d", "1/3", "2/3", 0.75]], "relaxed_in": "r²SCAN", "starting_structure": "a calculated one from the Materials Project"}, "values": {"mean_charges_e": {"Er": 1.57, "Cu": -0.54, "Sn": -1.03}, "mean_basin_volumes_Å3": {"Er": 16.9, "Cu": 17.9, "Sn": 28.6}}, "ground_state": {"method": "r²SCAN", "program": "our DFT code", "energy_above_hull_meV_per_atom": 80, "magnetic_order_without_4f_moments": "none"}, "notes_on_the_results": {"notes": ["The remaining notes are on the crystal's structure and ground state.", "The crystal lies 80 meV per atom above another structure of this formula, one built by analogy with a form of ErAuSn, in space group F-43m."]}, "run_times": {"this_property": ["Our DFT code, r²SCAN single point with Bader charges (6 atoms, 847 k-points): 24 s on 4 vCPUs (AMD EPYC)."]}}